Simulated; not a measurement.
{"material": "Fm-3m TiC(100) on I4/m Nb₅Te₄(110)", "family": "joints between two conductors", "design": {"substrate": "Nb5Te4", "film": "TiC", "fit": 1}, "method": "One abrupt interface between two stoichiometric slabs in vacuum, at 0 K, with the film strained to the substrate. Indices are on the axes of each space group's standard setting. Each crystal was relaxed beforehand in r²SCAN+rVV10 in VASP. The learned potential PET-MAD ranked its faces and endings, and with D3 chose the arrangement, and but for magnetic metals and some other magnets set the film's thinning and inner displacements and each slab's far face, which DFT holds as they are. r²SCAN+rVV10 in our DFT code (PAW, 480 eV, dipole correction) relaxed up to 6 Å on each side of the interface, and the same atoms of each slab alone, for up to three pairs of endings. The values are those of the pair with the highest work of separation less the cost of its two cuts, which is the potential's less what the bare slabs gain in DFT.", "check_against_measurements": {"summary": "The works were compared with published values for 30 pairs. The 6 pairs of solid elements, whose values rest on estimated surface energies, were 0.27 J/m² off (root mean square), but the 24 of a metal on a carbide, nitride or boride, mostly measured as liquid drops and then raised by 28% (the median by which the solid metals' calculated surface energies exceed their liquids' measured surface tensions), were 1.3 J/m² too high on average, and their differences hardly beat predicting none (1.15 against 1.26 J/m²). The work functions of 41 faces, nearly all of elements, were 0.31 eV off, and 0.11 eV too low on average. Works between other compounds, and the distance, are unchecked. About a fifth of the library was added after this comparison: most of its magnets, ordered alloys and semimetals, every crystal of over 24 atoms, and those with Pr, Nd or a noble gas.", "properties": {"work of separation": {"bar": "missed, with an error in a change of 1.18 J/m², against a bar of 0.45 and 1.44 for predicting no change", "least_change_taken_as_resolved": "1.45 J/m²"}, "contact potential": {"bar": "missed, with an error in a change of 0.41 eV, against a bar of 0.30 and 0.82 for predicting no change", "least_change_taken_as_resolved": "0.45 eV"}}}, "warnings": ["Nothing tests how far the two crystals would react in time, or whether this interface could be grown. Other faces, endings or oxygen contents can give very different values."], "substrate": {"formula": "Nb5Te4", "space_group": "I4/m", "lattice_lengths_A": [10.336, 10.336, 3.685], "face": "(110)", "cells_in_the_ending": 1, "outer_planes_before_relaxing": "NbTe, Te at 0.9 Å, Nb at 2.0 Å, Nb at 2.5 Å", "on_the_relaxed_bare_face": "each element's outermost atom lies at a depth of 0.0 Å for Te and 1.0 Å for Nb", "bare_work_function_eV": 4.03}, "film": {"formula": "TiC", "space_group": "Fm-3m", "lattice_lengths_A": [4.326, 4.326, 4.326], "face": "(100)", "cells_in_the_ending": 1, "outer_planes_before_relaxing": "TiC, TiC at 2.2 Å", "on_the_relaxed_bare_face": "each element's outermost atom lies at a depth of 0.0 Å for C and 0.1 Å for Ti", "note": "The lattice lengths are the unstrained crystal's, and the bare levels the strained film's.", "bare_work_function_eV": 4.52}, "fit": "12 cells of TiC(100) on 4 of Nb₅Te₄(110), with [011] along [1-13], in 107.7 Å² and 216 atoms; the film is strained by +0.2% and −4.2% in the plane and +1.1% along its normal", "values": {"work_of_separation_J_per_m2": 0.83, "shortest_distance_across_A": 2.2, "contact_potential_eV": 0.49}, "standard_errors": {}, "definitions": {"work_of_separation_J_per_m2": "The energy to part the interface into two relaxed slabs, with the film still strained.", "shortest_distance_across_A": "The shortest distance between an atom of the substrate and one of the film.", "contact_potential_eV": "The film's work function less the substrate's, on the bare faces that join."}, "search": ["the learned potential PET-MAD, with D3's dispersion, relaxed 32 placings, and has a work of separation of 1.22 J/m² for this one", "Nb₅Te₄ ends, before relaxing and in one cell of its face, in NbTe, Te at 0.9 Å, Nb at 2.0 Å, Nb at 2.5 Å", "TiC ends, before relaxing and in one cell of its face, in TiC, TiC at 2.2 Å"], "other_endings": [], "bonding": "shortest distance across 2.20 Å (C–Nb, the film's atom first); contacts within 1.17 times their covalent radii and 0.7 Å of both atoms' shortest: C–Nb 4.6 per nm² at 2.20–2.80 Å, Ti–Nb 2.8 per nm² at 2.90–3.05 Å, Ti–Te 7.4 per nm² at 2.90–3.45 Å", "structure": {"cell_A": [[5.527, 7.309, 0.0], [-9.212, 7.309, 0.0], [0.0, 0.0, 40.32]], "symbols": "Te Nb Te Nb Nb Nb Te Nb Te Te Nb Te Nb Nb Nb Te Nb Te Te Nb Te Nb Nb Nb Te Nb Te Te Nb Te Nb Nb Nb Te Nb Te Te Nb Te Nb Nb Nb Te Nb Te Te Nb Te Nb Nb Nb Te Nb Te Te Nb Te Nb Nb Nb Te Nb Te Te Nb Te Nb Nb Nb Te Nb Te Ti C Ti C Ti C Ti C Ti C Ti C Ti C Ti C Ti C Ti C Ti C Ti C Ti C Ti C Ti C Ti C Ti C Ti C Ti C Ti C Ti C Ti C Ti C Ti C Ti C Ti C Ti C Ti C Ti C Ti C Ti C Ti C Ti C Ti C Ti C Ti C Ti C Ti C Ti C Ti C Ti C Ti C Ti C Ti C Ti C Ti C Ti C Ti C Ti C Ti C Ti C Ti C Ti C Ti C Ti C Ti C Ti C Ti C Ti C Ti C Ti C Ti C Ti C Ti C Ti C Ti C Ti C Ti C Ti C Ti C Ti C Ti C", "substrate_atoms": 72, "positions_from_the_learned_potential_A": [[-3.68, 8.97, 7.36], [-3.69, 14.24, 8.06], [-1.84, 12.12, 8.12], [-1.84, 9.66, 9.48], [-3.68, 7.41, 10.0], [-3.68, 12.41, 10.34], [-3.68, 9.9, 11.64], [-1.84, 7.81, 12.14], [-1.84, 12.98, 12.42], [-1.84, 8.95, 14.67], [-7.37, 6.81, 14.95], [-3.7, 12.04, 15.41], [-3.67, 9.53, 16.7], [-5.51, 7.29, 17.17], [-1.85, 12.25, 17.53], [-1.79, 9.73, 18.9], [-3.63, 7.7, 19.54], [-3.66, 12.89, 19.54], [-0.0, 8.97, 7.36], [-5.53, 6.93, 8.06], [-3.69, 4.81, 8.12], [1.84, 9.66, 9.48], [-0.0, 7.41, 10.0], [-5.53, 5.1, 10.34], [0.0, 9.9, 11.64], [1.84, 7.81, 12.14], [-3.68, 5.67, 12.42], [1.84, 8.95, 14.67], [-3.68, 6.81, 14.95], [-5.52, 4.73, 15.44], [-0.01, 9.51, 16.7], [-1.89, 7.26, 17.18], [-3.69, 4.93, 17.6], [1.83, 9.65, 18.89], [-0.13, 7.55, 19.58], [-5.61, 5.6, 19.52], [-7.37, 8.97, 7.36], [1.84, 6.93, 8.06], [-5.53, 12.12, 8.12], [-5.53, 9.66, 9.48], [-7.37, 7.41, 10.0], [1.84, 5.1, 10.34], [1.84, 2.59, 11.64], [-5.53, 7.81, 12.14], [3.68, 5.67, 12.42], [-5.53, 8.95, 14.67], [3.68, 6.81, 14.95], [1.82, 4.74, 15.46], [-7.34, 9.51, 16.71], [-3.65, 14.59, 17.15], [3.69, 4.99, 17.54], [-5.46, 9.8, 18.89], [-7.31, 7.84, 19.58], [1.89, 5.63, 19.63], [-1.84, 1.66, 7.36], [-1.84, 6.93, 8.06], [-0.0, 4.81, 8.12], [-0.0, 2.36, 9.48], [3.68, 7.41, 10.0], [-1.84, 5.1, 10.34], [-1.84, 2.59, 11.64], [-0.0, 0.5, 12.14], [-0.0, 5.67, 12.42], [-0.0, 1.64, 14.67], [0.0, 6.81, 14.95], [-1.84, 4.74, 15.48], [-1.86, 2.19, 16.7], [1.84, 7.26, 17.13], [-0.0, 5.03, 17.61], [0.01, 2.47, 18.87], [3.79, 7.72, 19.59], [-1.95, 5.45, 19.64], [-3.14, 13.34, 32.85], [4.0, 5.72, 32.96], [4.0, 5.72, 30.74], [-3.14, 13.34, 30.76], [-3.14, 13.34, 28.57], [4.0, 5.72, 28.59], [4.0, 5.72, 26.41], [-3.14, 13.34, 26.4], [-3.14, 13.34, 24.27], [4.0, 5.73, 24.22], [4.01, 5.68, 22.15], [-3.12, 13.34, 22.13], [-0.84, 11.51, 32.85], [-2.91, 11.2, 32.96], [-2.91, 11.21, 30.74], [-0.84, 11.51, 30.76], [-0.84, 11.51, 28.57], [-2.91, 11.2, 28.59], [-2.91, 11.2, 26.41], [-0.84, 11.51, 26.4], [-0.84, 11.51, 24.26], [-2.92, 11.19, 24.22], [-2.92, 11.21, 22.16], [-0.86, 11.49, 22.08], [1.47, 9.68, 32.85], [-0.61, 9.38, 32.96], [-0.61, 9.38, 30.74], [1.46, 9.68, 30.76], [1.47, 9.68, 28.57], [-0.61, 9.38, 28.59], [-0.61, 9.38, 26.4], [1.46, 9.68, 26.4], [1.46, 9.68, 24.25], [-0.62, 9.37, 24.2], [-0.61, 9.43, 22.12], [1.46, 9.7, 22.08], [3.77, 7.85, 32.85], [1.7, 7.55, 32.96], [1.7, 7.55, 30.74], [3.77, 7.85, 30.76], [3.77, 7.85, 28.57], [1.7, 7.55, 28.59], [1.69, 7.55, 26.41], [3.77, 7.85, 26.38], [3.77, 7.86, 24.27], [1.7, 7.55, 24.19], [1.7, 7.58, 22.11], [3.77, 7.86, 21.74], [-6.82, 8.46, 32.85], [0.32, 0.85, 32.96], [0.31, 0.85, 30.74], [-6.83, 8.46, 30.76], [-6.83, 8.46, 28.57], [0.32, 0.85, 28.59], [0.31, 0.85, 26.41], [-6.83, 8.46, 26.38], [-6.83, 8.46, 24.26], [0.31, 0.85, 24.2], [0.3, 0.87, 22.11], [-6.88, 8.43, 21.73], [-4.52, 6.64, 32.85], [-6.59, 6.33, 32.96], [-6.59, 6.33, 30.74], [-4.52, 6.64, 30.76], [-4.52, 6.64, 28.57], [-6.59, 6.33, 28.59], [-6.59, 6.33, 26.41], [-4.52, 6.64, 26.39], [-4.51, 6.66, 24.22], [-6.58, 6.34, 24.22], [-6.6, 6.29, 22.16], [-4.47, 6.68, 21.99], [-2.22, 4.81, 32.85], [-4.29, 4.5, 32.96], [-4.29, 4.51, 30.74], [-2.22, 4.81, 30.76], [-2.22, 4.81, 28.57], [-4.29, 4.5, 28.59], [-4.29, 4.51, 26.41], [-2.22, 4.81, 26.39], [-2.22, 4.82, 24.27], [-4.29, 4.52, 24.22], [-4.3, 4.48, 22.17], [-2.22, 4.78, 21.97], [0.08, 2.98, 32.85], [-1.99, 2.68, 32.96], [-1.99, 2.68, 30.74], [0.08, 2.98, 30.76], [0.08, 2.98, 28.57], [-1.99, 2.68, 28.59], [-1.99, 2.68, 26.41], [0.08, 2.98, 26.4], [0.08, 2.98, 24.25], [-1.99, 2.67, 24.2], [-2.0, 2.7, 22.12], [0.08, 3.0, 22.08], [-4.98, 10.9, 32.85], [2.16, 3.29, 32.96], [2.16, 3.29, 30.74], [-4.98, 10.9, 30.76], [-4.98, 10.9, 28.57], [2.16, 3.29, 28.59], [2.16, 3.28, 26.41], [-4.98, 10.9, 26.4], [-4.99, 10.89, 24.25], [2.15, 3.27, 24.21], [2.14, 3.29, 22.13], [-5.0, 10.91, 22.06], [-2.68, 9.07, 32.85], [-4.75, 8.77, 32.96], [-4.75, 8.77, 30.74], [-2.68, 9.07, 30.76], [-2.68, 9.07, 28.57], [-4.75, 8.77, 28.59], [-4.75, 8.77, 26.4], [-2.68, 9.07, 26.38], [-2.69, 9.06, 24.23], [-4.77, 8.76, 24.18], [-4.77, 8.8, 22.08], [-2.72, 9.07, 21.92], [-0.38, 7.25, 32.85], [-2.45, 6.94, 32.96], [-2.45, 6.94, 30.74], [-0.38, 7.24, 30.76], [-0.38, 7.25, 28.57], [-2.45, 6.94, 28.59], [-2.45, 6.95, 26.4], [-0.37, 7.25, 26.39], [-0.37, 7.26, 24.23], [-2.43, 6.94, 24.2], [-2.43, 6.96, 22.11], [-0.33, 7.29, 21.83], [1.93, 5.42, 32.85], [-0.15, 5.11, 32.96], [-0.15, 5.11, 30.74], [1.93, 5.42, 30.76], [1.93, 5.42, 28.57], [-0.15, 5.11, 28.59], [-0.15, 5.12, 26.41], [1.92, 5.42, 26.4], [1.93, 5.42, 24.27], [-0.15, 5.13, 24.2], [-0.13, 5.08, 22.15], [1.93, 5.39, 22.1]], "relaxed_positions_A": [[-3.68, 8.97, 7.36], [-3.69, 14.24, 8.06], [-1.84, 12.12, 8.12], [-1.84, 9.66, 9.48], [-3.68, 7.41, 10.0], [-3.68, 12.41, 10.34], [-3.68, 9.9, 11.64], [-1.84, 7.81, 12.14], [-1.84, 12.98, 12.42], [-1.84, 8.95, 14.67], [-7.37, 6.81, 14.95], [-3.68, 12.04, 15.47], [-3.69, 9.53, 16.71], [-5.52, 7.28, 17.2], [-1.83, 12.27, 17.57], [-1.78, 9.74, 18.88], [-3.62, 7.73, 19.64], [-3.64, 12.92, 19.6], [-0.0, 8.97, 7.36], [-5.53, 6.93, 8.06], [-3.69, 4.81, 8.12], [1.84, 9.66, 9.48], [0.0, 7.41, 10.0], [-5.53, 5.1, 10.34], [0.0, 9.9, 11.64], [1.84, 7.81, 12.14], [-3.68, 5.67, 12.42], [1.84, 8.95, 14.67], [-3.68, 6.81, 14.95], [-5.52, 4.73, 15.48], [0.0, 9.52, 16.7], [-1.89, 7.26, 17.21], [-3.72, 4.9, 17.64], [1.83, 9.61, 18.91], [-0.15, 7.55, 19.6], [-5.59, 5.63, 19.6], [-7.37, 8.97, 7.36], [1.84, 6.93, 8.06], [-5.53, 12.12, 8.12], [-5.53, 9.66, 9.48], [-7.37, 7.41, 10.0], [1.84, 5.1, 10.34], [1.84, 2.59, 11.64], [-5.53, 7.81, 12.14], [3.68, 5.67, 12.42], [-5.53, 8.95, 14.67], [3.68, 6.81, 14.95], [1.83, 4.73, 15.48], [-7.32, 9.53, 16.7], [-3.66, 14.58, 17.16], [3.7, 5.0, 17.56], [-5.47, 9.8, 18.9], [-7.36, 7.82, 19.59], [1.92, 5.69, 19.62], [-1.84, 1.66, 7.36], [-1.84, 6.93, 8.06], [-0.0, 4.81, 8.12], [-0.0, 2.36, 9.48], [3.68, 7.41, 10.0], [-1.84, 5.1, 10.34], [-1.84, 2.59, 11.64], [0.0, 0.5, 12.14], [0.0, 5.67, 12.42], [0.0, 1.64, 14.67], [0.0, 6.81, 14.95], [-1.85, 4.74, 15.54], [-1.87, 2.22, 16.7], [1.85, 7.26, 17.14], [0.02, 5.04, 17.62], [0.01, 2.48, 18.86], [3.83, 7.73, 19.67], [-1.94, 5.48, 19.63], [-3.17, 13.35, 32.94], [3.97, 5.74, 33.05], [3.97, 5.74, 30.83], [-3.17, 13.35, 30.85], [-3.17, 13.35, 28.66], [3.97, 5.73, 28.68], [3.97, 5.73, 26.5], [-3.17, 13.35, 26.49], [-3.17, 13.35, 24.35], [3.97, 5.74, 24.31], [3.97, 5.7, 22.24], [-3.14, 13.32, 22.21], [-0.86, 11.52, 32.94], [-2.94, 11.22, 33.05], [-2.94, 11.22, 30.83], [-0.87, 11.52, 30.85], [-0.87, 11.52, 28.66], [-2.94, 11.22, 28.68], [-2.94, 11.21, 26.5], [-0.87, 11.52, 26.48], [-0.87, 11.52, 24.35], [-2.94, 11.2, 24.3], [-2.96, 11.21, 22.23], [-0.88, 11.5, 22.13], [1.44, 9.69, 32.94], [-0.63, 9.39, 33.05], [-0.63, 9.39, 30.83], [1.44, 9.69, 30.85], [1.44, 9.69, 28.66], [-0.63, 9.39, 28.68], [-0.63, 9.39, 26.5], [1.43, 9.69, 26.48], [1.44, 9.69, 24.34], [-0.65, 9.38, 24.28], [-0.64, 9.42, 22.17], [1.43, 9.72, 22.13], [3.74, 7.87, 32.94], [1.67, 7.56, 33.05], [1.67, 7.56, 30.83], [3.74, 7.87, 30.85], [3.74, 7.87, 28.66], [1.67, 7.56, 28.68], [1.67, 7.56, 26.5], [3.74, 7.87, 26.48], [3.74, 7.87, 24.36], [1.67, 7.57, 24.28], [1.68, 7.58, 22.18], [3.75, 7.86, 21.87], [-6.85, 8.48, 32.94], [0.29, 0.86, 33.05], [0.29, 0.86, 30.83], [-6.85, 8.47, 30.85], [-6.85, 8.48, 28.66], [0.29, 0.86, 28.68], [0.29, 0.86, 26.51], [-6.85, 8.47, 26.47], [-6.86, 8.47, 24.35], [0.28, 0.86, 24.29], [0.28, 0.87, 22.18], [-6.91, 8.44, 21.85], [-4.55, 6.65, 32.94], [-6.62, 6.34, 33.05], [-6.62, 6.34, 30.83], [-4.55, 6.65, 30.85], [-4.55, 6.65, 28.66], [-6.62, 6.34, 28.68], [-6.62, 6.34, 26.5], [-4.54, 6.65, 26.47], [-4.55, 6.66, 24.33], [-6.61, 6.35, 24.3], [-6.63, 6.32, 22.21], [-4.48, 6.69, 22.0], [-2.25, 4.82, 32.94], [-4.32, 4.52, 33.05], [-4.32, 4.52, 30.83], [-2.25, 4.82, 30.85], [-2.25, 4.82, 28.66], [-4.32, 4.52, 28.68], [-4.32, 4.52, 26.5], [-2.25, 4.82, 26.48], [-2.24, 4.83, 24.35], [-4.32, 4.53, 24.3], [-4.33, 4.49, 22.24], [-2.25, 4.79, 22.13], [0.06, 2.99, 32.94], [-2.02, 2.69, 33.05], [-2.02, 2.69, 30.83], [0.06, 2.99, 30.85], [0.06, 2.99, 28.66], [-2.02, 2.69, 28.68], [-2.02, 2.69, 26.5], [0.05, 2.99, 26.49], [0.05, 2.98, 24.34], [-2.02, 2.68, 24.29], [-2.02, 2.71, 22.2], [0.05, 3.03, 22.14], [-5.01, 10.91, 32.94], [2.13, 3.3, 33.05], [2.13, 3.3, 30.83], [-5.01, 10.91, 30.85], [-5.01, 10.91, 28.66], [2.13, 3.3, 28.68], [2.13, 3.3, 26.5], [-5.01, 10.91, 26.49], [-5.02, 10.89, 24.34], [2.13, 3.28, 24.3], [2.11, 3.3, 22.21], [-5.03, 10.93, 22.12], [-2.71, 9.08, 32.94], [-4.78, 8.78, 33.05], [-4.78, 8.78, 30.83], [-2.71, 9.08, 30.85], [-2.71, 9.08, 28.66], [-4.78, 8.78, 28.68], [-4.78, 8.78, 26.5], [-2.71, 9.08, 26.47], [-2.71, 9.08, 24.34], [-4.79, 8.77, 24.27], [-4.81, 8.8, 22.14], [-2.76, 9.07, 21.95], [-0.4, 7.26, 32.94], [-2.48, 6.95, 33.05], [-2.48, 6.95, 30.83], [-0.41, 7.26, 30.85], [-0.41, 7.26, 28.66], [-2.48, 6.95, 28.68], [-2.48, 6.96, 26.5], [-0.4, 7.26, 26.47], [-0.4, 7.27, 24.34], [-2.47, 6.96, 24.28], [-2.45, 6.96, 22.18], [-0.35, 7.3, 21.91], [1.9, 5.43, 32.94], [-0.17, 5.13, 33.05], [-0.17, 5.13, 30.83], [1.9, 5.43, 30.85], [1.9, 5.43, 28.66], [-0.17, 5.12, 28.68], [-0.17, 5.13, 26.5], [1.9, 5.43, 26.49], [1.9, 5.44, 24.35], [-0.18, 5.14, 24.3], [-0.16, 5.1, 22.23], [1.9, 5.38, 22.21]], "largest_force_eV_per_A": 0.052}, "run_times": ["structure search with the learned potential PET-MAD and D3 (216 atoms): 225 s on 16 vCPUs (AMD EPYC).", "r²SCAN+rVV10 relaxation of a slab in our DFT code, 3 runs (72 to 216 atoms): 95 to 1,918 s each on 16 vCPUs (Intel Xeon).", "r²SCAN+rVV10 single point of a slab in our DFT code (216 atoms): 441 s on 60 vCPUs (AMD EPYC).", "r²SCAN+rVV10 single point of a slab in our DFT code, 2 runs (72 to 144 atoms): 98 to 348 s each on 16 vCPUs (Intel Xeon)."]}